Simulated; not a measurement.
{"formula": "Ta3Te4", "space_group": "C2/m", "property": "electric field gradients and quadrupole couplings", "method": {"name": "r²SCAN", "program": "dft", "known_error": "In our tests on 74 crystals, none a known magnet or with a U, 83 quadrupole couplings lay typically 10% from the measured ones, but small ones can be far off, and in four salts with nearly degenerate d orbitals Fe's Mössbauer splittings were mostly 1.6 to 3 times too large."}, "notes": ["The gradients are for atoms at rest. Vzz is the tensor's principal value of largest size. A coupling is the size of eQVzz/h, for the isotope's tabulated quadrupole moment Q (Stone, IAEA, INDC(NDS)-0833, 2021). A site's number counts its element's sites in the structure's order.", "Spin–orbit coupling is left out, which can move the gradients at and beside Ta and Te. In our tests it moved some heavy elements' by next to nothing, and Bi's in Bi₂Se₃ by over half.", "The gradients are those of the magnetic state, whose order, uneven filling of the orbitals or slight distortion can give a site a gradient or an asymmetry that the structure's symmetry forbids. Where it makes a site's atoms differ, the largest is given. An NQR line leaves out the hyperfine field of that order, which would split it.", "The remaining notes are on the crystal's structure and ground state.", "The magnetic orders were compared without spin–orbit coupling, which is strong on Ta, and can change which is lowest."], "caution": "Some of these results are doubtful; see the notes after them.", "values": {"sites": {"Ta1": {"Vzz_1e21_V_per_m2": -8.31, "asymmetry": 0.9, "Vzz_axis": "towards a neighbouring Te", "isotope": "181Ta", "quadrupole_coupling_size_MHz": 637, "highest_NQR_line_MHz": 125}, "Ta2": {"Vzz_1e21_V_per_m2": 2.11, "asymmetry": 0.89, "Vzz_axis": "at 32° to its shortest bond (to Te)", "isotope": "181Ta", "quadrupole_coupling_size_MHz": 162, "highest_NQR_line_MHz": 31.7}, "Te1": {"Vzz_1e21_V_per_m2": 4.84, "asymmetry": 0.78}, "Te2": {"Vzz_1e21_V_per_m2": 2.47, "asymmetry": 0.65}}}, "structure": {"cell": {"a": 15.066, "b": 3.621, "c": 6.814, "beta": 114.56}, "sites": [["Ta", "2a", 0, 0, 0], ["Ta", "4i", 0.2551, 0, 0.3374], ["Te", "4i", 0.0987, 0, 0.4463], ["Te", "4i", 0.3598, 0, 0.026]], "relaxed_in": "r²SCAN", "starting_structure": "a guess, made by putting other elements into a known structure and scaling its cell"}, "ground_state": {"method": "r²SCAN", "program": "dft", "energy_above_hull_meV_per_atom": 140, "magnetic_order": "antiferromagnetic"}, "notes_on_the_results": {"notes": ["By Löwdin's projections, Ta1's d orbitals hold 4.22 electrons, and dxy + dx²−y² − (dxz + dyz)/2 − dz² is −0.07, with z along the axis of Vzz; Ta2's d orbitals hold 4.19 electrons, and dxy + dx²−y² − (dxz + dyz)/2 − dz² is −0.03, with z along the axis of Vzz. These counts move charge from anions to cations, so they compare only between sites with like neighbours, and to about 0.03 electron. A positive imbalance makes Vzz more positive, but uneven p orbitals, which aren't counted, often outweigh it.", "At Te1 and Te2, a coarser mesh of k-points may change the gradient by up to a quarter, or by 0.04 × 10²¹ V/m² where it is small.", "Where the asymmetry is near 1, Vzz's sign and axis say little.", "The remaining notes are on the crystal's structure and ground state.", "Another structure of this formula, one built by analogy with a form of Nb₃Te₄, in space group P6_3/m, lies 78 meV per atom below the crystal.", "Only some starts reach its moments, and DFT often gives such a metal moments that the real one lacks, so this one's may not be real."]}, "run_times": {"this_property": ["r²SCAN single point with electric field gradients, 2 runs (14 atoms, spin-polarised): 90 s (336 k-points) and 2.8 min (640 k-points) on 16 vCPUs (AMD EPYC).", "r²SCAN single point (14 atoms, 360 k-points, spin-polarised): 2.2 min on 16 vCPUs (AMD EPYC).", "Together these used 1.7 vCPU-hours."]}}